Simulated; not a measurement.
{"series": "Grain boundaries in Mo (bcc): twist on (110)", "what_changes": "the twist angle", "about": "These values are gathered from the members' own records, and the series may have further members that aren't given here. A pair of members is compared in the methods that have both. The methods disagree on it if two put it in opposite orders, each by more than any stated margin, and it's otherwise too close to tell if one is within that margin. Signs are counted likewise. A percentage is null where the mean size is within the margin. Agreement between methods doesn't show that they're right.", "quantities": [{"quantity": "the boundary's energy, in J/m²", "methods_and_checks": ["DFT at 0 K in the DFT code, on the lowest form that a search with potentials found, but for any that was set aside. r²SCAN relaxed it, and PBEsol and RPBE are single points, scaled to their own bulk volumes. The parted faces keep the boundary's repeat, with no larger reconstruction, and may keep part of the boundary. This sort missed its lab check, of clean boundaries in metals. The median of three of our higher-energy boundaries stood for a polycrystal. The energies were measured hot, and ours are at 0 K. Works of separation are unchecked."], "members": [{"member": "38.9°, Σ9 (110) twist boundary", "r²SCAN": 1.217, "PBEsol": 1.167, "RPBE": 1.079}, {"member": "50.5°, Σ11 (110) twist boundary", "r²SCAN": 1.109, "PBEsol": 1.064, "RPBE": 0.985}, {"member": "70.5°, Σ3 (110) twist boundary", "r²SCAN": 0.673, "PBEsol": 0.621, "RPBE": 0.584}], "agreement": {"margin": 0.02, "all methods": {"on_each_member's_sign": {"agree": 3, "disagree": 0}, "on_each_pair's_order": {"agree": 3, "disagree": 0}}, "PBEsol against r²SCAN": {"on_each_member's_sign": {"agree": 3, "disagree": 0}, "on_each_pair's_order": {"agree": 3, "disagree": 0}, "mean_difference": -0.049, "mean_absolute_difference_as_percent_of_the_mean_size": 4.9, "mean_absolute_difference_in_changes_between_members_as_percent_of_their_mean_size": 1.3}, "RPBE against r²SCAN": {"on_each_member's_sign": {"agree": 3, "disagree": 0}, "on_each_pair's_order": {"agree": 3, "disagree": 0}, "mean_difference": -0.117, "mean_absolute_difference_as_percent_of_the_mean_size": 11.7, "mean_absolute_difference_in_changes_between_members_as_percent_of_their_mean_size": 9.0}}}, {"quantity": "the work of separation, in J/m²", "methods_and_checks": ["DFT at 0 K in the DFT code, on the lowest form that a search with potentials found, but for any that was set aside. r²SCAN relaxed it, and PBEsol and RPBE are single points, scaled to their own bulk volumes. The parted faces keep the boundary's repeat, with no larger reconstruction, and may keep part of the boundary. This sort missed its lab check, of clean boundaries in metals. The median of three of our higher-energy boundaries stood for a polycrystal. The energies were measured hot, and ours are at 0 K. Works of separation are unchecked."], "members": [{"member": "38.9°, Σ9 (110) twist boundary", "r²SCAN": 4.86, "PBEsol": 5.1, "RPBE": 4.21}, {"member": "50.5°, Σ11 (110) twist boundary", "r²SCAN": 4.97, "PBEsol": 5.21, "RPBE": 4.31}, {"member": "70.5°, Σ3 (110) twist boundary", "r²SCAN": 5.4, "PBEsol": 5.64, "RPBE": 4.7}], "agreement": {"margin": 0.04, "all methods": {"on_each_member's_sign": {"agree": 3, "disagree": 0}, "on_each_pair's_order": {"agree": 3, "disagree": 0}}, "PBEsol against r²SCAN": {"on_each_member's_sign": {"agree": 3, "disagree": 0}, "on_each_pair's_order": {"agree": 3, "disagree": 0}, "mean_difference": 0.24, "mean_absolute_difference_as_percent_of_the_mean_size": 4.7, "mean_absolute_difference_in_changes_between_members_as_percent_of_their_mean_size": 0.0}, "RPBE against r²SCAN": {"on_each_member's_sign": {"agree": 3, "disagree": 0}, "on_each_pair's_order": {"agree": 3, "disagree": 0}, "mean_difference": -0.67, "mean_absolute_difference_as_percent_of_the_mean_size": 13.2, "mean_absolute_difference_in_changes_between_members_as_percent_of_their_mean_size": 9.3}}}, {"quantity": "the excess volume, in Å³/Å²", "methods_and_checks": ["DFT at 0 K in the DFT code, on the lowest form that a search with potentials found, but for any that was set aside. r²SCAN relaxed it, and PBEsol and RPBE are single points, scaled to their own bulk volumes. The parted faces keep the boundary's repeat, with no larger reconstruction, and may keep part of the boundary. This sort missed its lab check, of clean boundaries in metals. The median of three of our higher-energy boundaries stood for a polycrystal. The energies were measured hot, and ours are at 0 K. Works of separation are unchecked."], "members": [{"member": "38.9°, Σ9 (110) twist boundary", "r²SCAN": 0.14}, {"member": "50.5°, Σ11 (110) twist boundary", "r²SCAN": 0.11}, {"member": "70.5°, Σ3 (110) twist boundary", "r²SCAN": 0.07}]}]}